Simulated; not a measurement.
{"formula": "LuFe2", "space_group": "Fd-3m", "property": "surface energy and work function", "of": {"face": "(1 1 0)", "terminations": ["Fe, with LuFe at 1.27 Å beneath it as cut", "LuFe, with Fe at 1.28 Å beneath it as cut"]}, "method": {"name": "r²SCAN on a slab", "program": "dft", "known_error": "In our r²SCAN tests on four faces of Fe and Ni, work functions were 0.25 to 1.0 eV too low, and Fe's mean surface energy matched measurement; other magnets' are untested."}, "notes": ["The slab was started in the crystal's magnetic order, and no other was tried at the face.", "The surface stress is rough: in our test on one face of a metal, it went from 0.8 to 1.9 N/m with the mesh and the thickness.", "The moments are sizes, for each element's outermost atoms, however deep those lie. Each is within a sphere whose radius is about 0.4 of its atom's shortest bond, so a change in that bond at the face changes the value by that alone.", "The cut breaks 38.0 Lu–Fe (2.99 Å), 16.3 Fe–Fe (2.55 Å) and 5.4 Lu–Lu (3.12 Å) bonds per nm², for the two new faces together.", "The slab's two sides differ, so its energy and stress are their means, and any pair of numbers is in the order of the terminations.", "The slab is bare and stoichiometric. A learned potential (PET-OMat) chose its cut and starting positions, from which r²SCAN relaxed it, with its middle held. A reconstruction may have been missed, and no other thickness was tried.", "The remaining notes are on the crystal's structure and ground state.", "r²SCAN puts the magnetic metals Cr, Fe and Co too low in energy beside many of their compounds, so one that has been made can seem unstable, most of all where that element is among its competing phases.", "r²SCAN can give a metal moments that are too large, or that the real one lacks, and can choose the wrong order."], "values": {"mean_surface_energy_J_per_m2": 1.83, "work_function_eV": [3.8, 3.36], "mean_tensile_surface_stress_averaged_over_directions_N_per_m": 0.6, "outer_atoms_move_out_from_slab_middle_A": [{"Fe": -0.19}, {"Lu": 0.03, "Fe": -0.17}], "moment_within_spheres_of_topmost_atoms_μB": [{"Fe": 2.83, "Lu": 0.34}, {"Fe": 2.78, "Lu": 0.32}], "their_moment_within_spheres_in_the_crystal_μB": [{"Fe": 2.51, "Lu": 0.47}, {"Fe": 2.51, "Lu": 0.47}]}, "structure": {"origin_choice": 2, "cell": {"a": 7.214}, "sites": [["Lu", "8a", 0.125, 0.125, 0.125], ["Fe", "16d", 0.5, 0.5, 0.5]], "relaxed_in": "r²SCAN", "starting_structure": "a calculated one from the Materials Project", "slab": {"atoms": 30, "thickness_A": 12.8, "surface_cell": {"a": 5.1, "b": 7.21, "gamma": 90.0}}}, "ground_state": {"method": "r²SCAN", "program": "dft", "energy_above_hull_meV_per_atom": 5, "magnetic_order": "ferromagnetic"}, "notes_on_the_results": {"notes": ["Another cut of this face gives 1.83 J/m², as the mean of its two sides.", "Another cut of this face gives 1.8 J/m²."]}, "run_times": {"this_property": ["The learned potential PET-OMat, first guess at the structure, which DFT may not use (6 atoms): 8 s on 4 vCPUs (AMD EPYC).", "The learned potential PET-OMat, screening and relaxations of candidate slabs, 3 runs (at most 96 atoms): from 58 s (1 face) to 3.5 min (7 faces) on 16 vCPUs (AMD EPYC), summing to 5.5 min.", "r²SCAN relaxation in a fixed cell, 7 runs (spin-polarised, cell with vacuum): from 47 s (18 atoms, 64 k-points, 4 steps) to 7.3 min (60 atoms, 20 k-points, 5 steps) on 16 vCPUs (AMD EPYC), summing to 22 min.", "r²SCAN single point, 11 runs (spin-polarised): from 33 s (18 atoms, 121 k-points, cell with vacuum) to 7.4 min (60 atoms, 48 k-points, cell with vacuum) on 16 vCPUs (AMD EPYC), summing to 34 min.", "r²SCAN single point, 3 runs (6 atoms, spin-polarised): from 2.1 min (1,936 k-points) to 4.0 min (2,288 k-points) on 4 vCPUs (Intel Xeon), summing to 8.2 min.", "Together these used 17 vCPU-hours.", "These runs were for 7 cuts of its faces together."]}}